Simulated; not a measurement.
{"reaction": "ZrBr(OMe)3 → ZrBr(OMe)2 + OMe", "what": "Loss of OMe from bromotrimethoxozirconium as a radical, in the gas", "ligands": {"OMe": "methoxo"}, "about": "Each species is calculated as one uncharged molecule in vacuum, in its lowest form found, whatever its form in a real solid, liquid or vapour. Molecules are chosen to fill series, and some have never been made.", "series": ["Loss of OMe from MBr(OMe)3 as a radical, in the gas", "Loss of X from ZrBrX3 as a radical, in the gas", "Loss of OMe from Zr(OMe)3Z as a radical, in the gas"], "method": {"program": "Our DFT code, in Gaussian basis sets, with all electrons and scalar relativity (X2C).", "structures": "Shapes, conformers and spins were searched with the learned potential OrbMol-v2. The lowest few of each spin were then relaxed in PBE0-D3(BJ), which also gave the harmonic vibrations. That used x2c-TZVPPall on C and H, and the energies' basis on other atoms.", "energies": "Single points on those structures, each with a search for lower electronic states, in x2c-TZVPPall (quadruple zeta from K on) with added diffuse functions, and with no counterpoise correction. Open shells are unrestricted, and so is a singlet where that lowers it. Each species has the spin that is lowest in ωB97M-V, which is the main method. ωB97M(2) is a double hybrid. Its second-order term can fail badly for a partly filled d shell, above all in the first row.", "CCSD(T)": "On restricted Hartree–Fock orbitals, in x2c-TZVPPall, plus MP2's change on going to x2c-QZVPPall with added diffuse functions. Hf to Hg instead have cc-pwCVTZ-PP and cc-pwCVQZ-PP, with core potentials. The valence is correlated, with any shells just under it, and the rest is frozen. It isn't extrapolated to a complete basis.", "ωB97M-V in PySCF": "A repeat in a second code, PySCF, on the same structures, in def2-TZVPPD, which has core potentials beyond Kr and otherwise no relativity.", "thermal_terms": "An ideal gas at 1 bar, of rigid rotors with PBE0-D3(BJ)'s unscaled harmonic vibrations. The entropy of modes under about 100 cm⁻¹ is damped by Grimme's formula. Only one conformer counts, so entropies and free energies of floppy molecules are rough. All the methods share these terms, and the spin–orbit shift.", "charges_and_bond_orders": "Intrinsic charges and spin populations come from our DFT code's own form of intrinsic atomic orbitals, and bond orders are Wiberg–Mayer indices in similar orbitals.", "spin_orbit_coupling": "Its shift is that of self-consistent two-component PBE0, in a triple-zeta basis with spin–orbit core potentials on heavy atoms. A light degenerate radical has its first-order lowering instead, and a free F, Cl or Br atom has its hydride's shift plus that lowering (an atom's from our DFT code's built-in PBE atom)."}, "check_against_measurements": "This reaction counts as unchecked, as the check had too few cases like it. On 30 measured transition metals' bond enthalpies (nearly all to F, Cl or methyl, and none of them to Zr or Hf), ωB97M-V is off by a mean of 18 kJ/mol (4.8%), and passes the marks that were set beforehand.", "check_of_the_search": "Of 139 random reactions that were searched again, with 2.5 times the effort and other random starts, 0 of 263 species and 2 of 32 saddles came out over 4 kJ/mol lower. The largest fall in a barrier was 41 kJ/mol (13%). The reaction enthalpies moved by a mean of 0.1 kJ/mol (0.04%). That leaves out 1 whose repeat hadn't ended.", "products_less_reactants": {"enthalpy_at_298_K_kJ_per_mol": {"ωB97M-V": 469.2, "PBE0-D3(BJ)": 454.0, "r²SCAN-D4": 450.9, "ωB97M(2)": 474.4, "CCSD(T)": 478.8, "ωB97M-V in PySCF": 469.7}, "agreement": "The 6 values agree on its sign. They span 28 kJ/mol, or 6% of ωB97M-V's.", "its_parts_kJ_per_mol": {"ωB97M-V electronic energy": 483.3, "spin–orbit shift": -0.9, "PBE0-D3(BJ) zero-point energy": -14.0, "heating to 298 K": 0.8}, "PBE0-D3(BJ)_entropy_at_298_K_J_per_mol_K": 175, "ωB97M-V_Gibbs_energy_at_1_bar_kJ_per_mol": {"298 K": 417, "500 K": 378, "700 K": 340}, "D3(BJ)_dispersion's_part_of_PBE0's_value_kJ_per_mol": 8.2}, "the_broken_bond_in_PBE0-D3(BJ)": {"ligand": "OMe", "distances_Å": {"Zr–O": 1.904}, "bond_order": 1.02, "relaxed_force_constant_N_per_m": 405, "ligand's_intrinsic_charge_e": -0.35, "ligand's_Bader_charge_e": -0.63, "electronic_energy_to_part_the_unrelaxed_fragments_kJ_per_mol": 501, "their_relaxation_afterwards_kJ_per_mol": {"the rest": -28, "the ligand": -5}}, "ceilings_on_the_rate": {"method": "A rough ceiling, as no path was searched: the equilibrium constant, times the rate at which the two products would rejoin if every collision of hard spheres 5 Å across did so, and at most kT/h. A barrier to rejoining, a change of spin or the need to line up makes the real rate lower, perhaps by powers of ten. It's the forward rate alone, in the high-pressure limit, so a small molecule at a reactor's pressure can be far slower, and a surface far faster. The rates aren't checked against measurements, and an error of 10 kJ/mol changes one 8-fold at 300 °C. The methods share their entropies, whose error can be tenfold too, and isn't in the spread.", "200 °C": {"log10_of_the_rate_per_s": {"ωB97M-V": -32.5, "PBE0-D3(BJ)": -30.8, "r²SCAN-D4": -30.5, "ωB97M(2)": -33.0, "CCSD(T)": -33.5}, "spread_across_methods_in_powers_of_ten": 3.1, "in_ωB97M-V": {"set_by": "the products' parting", "ΔH_kJ_per_mol": 468, "log10_of_the_prefactor_of_exp(−ΔH/RT)_per_s": 19.2}}, "300 °C": {"log10_of_the_rate_per_s": {"ωB97M-V": -23.4, "PBE0-D3(BJ)": -22.0, "r²SCAN-D4": -21.7, "ωB97M(2)": -23.8, "CCSD(T)": -24.2}, "spread_across_methods_in_powers_of_ten": 2.5, "in_ωB97M-V": {"set_by": "the products' parting", "ΔH_kJ_per_mol": 467, "log10_of_the_prefactor_of_exp(−ΔH/RT)_per_s": 19.2}}, "400 °C": {"log10_of_the_rate_per_s": {"ωB97M-V": -17.0, "PBE0-D3(BJ)": -15.8, "r²SCAN-D4": -15.6, "ωB97M(2)": -17.4, "CCSD(T)": -17.7}, "spread_across_methods_in_powers_of_ten": 2.2, "in_ωB97M-V": {"set_by": "the products' parting", "ΔH_kJ_per_mol": 466, "log10_of_the_prefactor_of_exp(−ΔH/RT)_per_s": 19.2}}}, "species": [{"species": "ZrBr(OMe)3", "name": "bromotrimethoxozirconium", "formula": "C3H9BrO3Zr", "spin": "singlet", "starts_relaxed": {"by the learned potential": 32, "by DFT, until clearly higher": 1}, "in_PBE0-D3(BJ)": {"bonds_to_the_centre": [{"ligand": "Br", "count": 1, "distances_Å": {"Zr–Br": 2.55}, "bond_order": 0.86, "relaxed_force_constant_N_per_m": 166, "ligand's_intrinsic_charge_e": -0.46}, {"ligand": "OMe", "count": 3, "distances_Å": {"Zr–O": 1.904}, "bond_order": 1.02, "relaxed_force_constant_N_per_m": 405, "ligand's_intrinsic_charge_e": -0.35}], "angles_degrees": {"Br–Zr–O": [109], "O–Zr–O": [110]}, "centre's_charge_e": {"intrinsic": 1.51, "Bader": 2.56}, "dipole_moment_D": 3.92, "highest_filled_level_eV": -7.74, "orbital_gap_eV": 7.28, "zero_point_energy_kJ_per_mol": 328.7, "entropy_at_298_K_J_per_mol_K": 500, "strongest_harmonic_infrared_bands_[cm⁻¹,km/mol]": [[535, 231], [1207, 1347], [1254, 212], [3016, 310], [3088, 175]], "atoms_Å": "Zr 0.000 0.000 0.000; Br -1.125 -2.273 -0.258; C 0.528 0.682 3.176; O 0.285 0.346 1.850; H 0.211 -0.131 3.836; H -0.023 1.586 3.452; H 1.595 0.862 3.339; C -1.888 2.384 -1.260; O -1.123 1.348 -0.739; H -1.320 2.944 -2.010; H -2.788 1.986 -1.736; H -2.192 3.075 -0.468; C 2.895 0.044 -1.565; O 1.668 -0.019 -0.918; H 2.929 0.901 -2.245; H 3.709 0.143 -0.840; H 3.061 -0.866 -2.149"}}, {"species": "ZrBr(OMe)2", "name": "bromodimethoxozirconium", "formula": "C2H6BrO2Zr", "spin": "doublet", "⟨S²⟩_in_ωB97M-V": 0.751, "starts_relaxed": {"by the learned potential": 32, "by DFT, until clearly higher": 1}, "in_PBE0-D3(BJ)": {"bonds_to_the_centre": [{"ligand": "Br", "count": 1, "distances_Å": {"Zr–Br": 2.536}, "bond_order": 0.88, "relaxed_force_constant_N_per_m": 168, "ligand's_intrinsic_charge_e": -0.46}, {"ligand": "OMe", "count": 2, "distances_Å": {"Zr–O": 1.899}, "bond_order": 1.07, "relaxed_force_constant_N_per_m": 406, "ligand's_intrinsic_charge_e": -0.33}], "angles_degrees": {"Br–Zr–O": [121], "O–Zr–O": [118]}, "centre's_charge_e": {"intrinsic": 1.13, "Bader": 1.98}, "centre's_intrinsic_spin_population": 1.05, "dipole_moment_D": 3.72, "highest_filled_level_eV": -4.98, "orbital_gap_eV": 3.41, "zero_point_energy_kJ_per_mol": 219.2, "entropy_at_298_K_J_per_mol_K": 442, "strongest_harmonic_infrared_bands_[cm⁻¹,km/mol]": [[537, 99], [1199, 678], [1229, 284], [3022, 188], [3096, 102]], "atoms_Å": "Zr 0.000 0.000 0.000; Br 0.287 2.514 -0.173; C -0.604 -1.501 2.864; O -0.351 -0.834 1.669; H -0.329 -2.557 2.782; H -1.667 -1.438 3.114; H -0.029 -1.053 3.679; C 0.205 -1.982 -2.617; O 0.129 -1.109 -1.536; H 1.222 -1.996 -3.020; H -0.477 -1.663 -3.410; H -0.064 -2.998 -2.313"}}, {"species": "OMe", "name": "methoxyl radical", "formula": "CH3O", "smiles": "C[O]", "spin": "doublet", "⟨S²⟩_in_ωB97M-V": 0.754}], "run_times": ["search over shapes, conformers and spins, with the learned potential OrbMol-v2, 3 runs (5 to 17 atoms): 16 to 72 s each on 4 vCPUs (AMD EPYC).", "PBE0-D3(BJ) relaxations and vibrations, in our DFT code, 2 runs (12 to 17 atoms): 277 to 296 s each on 8 vCPUs (AMD EPYC).", "single points in four functionals, with PBE0's charges and bond orders, in our DFT code, 2 runs (12 to 17 atoms): 131 to 152 s each on 8 vCPUs (AMD EPYC).", "PBE0-D3(BJ) relaxations and vibrations, in our DFT code (5 atoms): 26 s on 4 vCPUs (AMD EPYC).", "single points in four functionals, with PBE0's charges and bond orders, in our DFT code (5 atoms): 17 s on 4 vCPUs (AMD EPYC).", "PBE0 single points without and with spin–orbit coupling, in our DFT code (17 atoms): 20 s on 8 vCPUs (AMD EPYC).", "CCSD(T) in a triple-zeta basis, and MP2 in a quadruple-zeta one, in our DFT code (17 atoms): 358 s on 32 vCPUs (AMD EPYC).", "PBE0 single points without and with spin–orbit coupling, in our DFT code, 2 runs (5 to 12 atoms): 7 to 162 s each on 4 vCPUs (AMD EPYC).", "CCSD(T) in a triple-zeta basis, and MP2 in a quadruple-zeta one, in our DFT code (12 atoms): 1,019 s on 16 vCPUs (AMD EPYC).", "CCSD(T) in a triple-zeta basis, and MP2 in a quadruple-zeta one, in our DFT code (5 atoms): 16 s on 4 vCPUs (AMD EPYC).", "PBE0-D3(BJ) single points of the two unrelaxed fragments, in our DFT code (12 atoms): 38 s on 4 vCPUs (AMD EPYC)."]}